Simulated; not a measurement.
{"formula": "NaCdZr2F11", "space_group": "C2/m", "property": "refractive index and optical absorption", "method": {"name": "r²SCAN by independent particles, moved to HSE06's gap, without excitons, local fields, phonons or spin–orbit coupling", "program": "dft", "known_error": "In our tests on 54 crystals with direct gaps over 1.2 eV, it missed the refractive index measured below the gap by 3% on average, while Abbe numbers were about a quarter too high, and absorption near the edge was often only half the measured."}, "notes": ["The onsets rest on HSE06's gap, which is too narrow in such halides, and leave out excitons, which lower a real edge and so take back part of that error. In our tests on five, that gap lay from 1.5 eV under the measured edge of absorption to 0.3 above it.", "Coordinates of k are in the reciprocal axes of the conventional cell.", "The remaining notes are on the crystal's structure and ground state.", "The gap of a halide in r²SCAN is typically 25 to 35% too narrow, by our tests."], "caution": "The crystal's structure or ground state is in some doubt; see the notes after the results.", "structure": {"cell": {"a": 9.37, "b": 6.94, "c": 7.893, "beta": 116.1}, "sites": [["Na", "2a", 0, 0, 0], ["Cd", "2c", 0, 0, 0.5], ["Zr", "4i", 0.5035, 0, 0.7715], ["F", "2d", 0, 0.5, 0.5], ["F", "4g", 0, 0.3335, 0], ["F", "4i", 0.264, 0, 0.6506], ["F", "4i", 0.2634, 0, 0.1062], ["F", "8j", 0.0051, 0.2137, 0.2957]], "relaxed_in": "r²SCAN", "starting_structure": "a calculated one from the Open Quantum Materials Database"}, "values": {"refractive_index_at_long_wavelengths": 1.46, "electronic_permittivity": 2.15, "refractive_index_at_589_nm": 1.47, "refractive_index_at_589_nm_by_polarisation": {"along c": 1.46, "along b": 1.48, "perpendicular to the bc plane": 1.49}, "birefringence_at_long_wavelengths": 0.026, "birefringence_at_589_nm": 0.028, "abbe_number": 76, "onset_of_direct_absorption_at_1_per_μm_eV": 8.77, "onset_above_band_gap_eV": 0.5, "onset_of_direct_absorption_at_10_per_μm_eV": 9.17, "direct_absorption_at_589_nm_per_μm": 0, "efficiency_of_an_ideal_solar_cell_0.5_μm_thick_by_direct_absorption_percent": 0.0}, "ground_state": {"method": "r²SCAN", "program": "dft", "energy_above_hull_meV_per_atom": 12, "magnetic_order": "none"}, "notes_on_the_results": {"notes": ["Every transition is moved up by 1.51 eV, which makes the least direct gap 8.31 eV, as in HSE06. The band gap in HSE06 is 8.27 eV, and without phonons nothing is absorbed between the two.", "The transition across r²SCAN's least direct gap, at the zone-boundary point k = (1, 0, 0), is forbidden or nearly so: its Kane energy 2|p|²/m is under 0.01 eV. The first transition at that point whose mean Kane energy is 1 eV or more lies 1.31 eV higher.", "Direct absorption that is under 1 per μm, but can still matter in a thick piece, begins at the least direct gap of 8.31 eV.", "The polarisations' onsets lie close together: their spread, from where one reaches 1 per μm to where all do, is 0.08 eV.", "Up to 15 eV, the mean ε₂, smoothed by 0.1 eV, has peaks of 3.8 at 9.7 eV and 2.7 at 12.7 eV.", "The remaining notes are on the crystal's structure and ground state.", "The crystal's relaxation moved far from the starting structure."]}, "run_times": {"this_property": ["HSE06 single point with band energies (15 atoms, 30 k-points, bands at 8 k-points): 24 s on 16 vCPUs (Intel Xeon).", "r²SCAN single point with independent-particle optics (15 atoms, 75 k-points, 131 bands, k·p interpolation between the k-points): 88 s on 4 vCPUs (Intel Xeon).", "r²SCAN single point with independent-particle optics (15 atoms, 75 k-points, 1 k-point for the optics, 46 empty bands): 24 s on 4 vCPUs (Intel Xeon).", "Together these used 14 vCPU-minutes."]}}